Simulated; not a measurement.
{"formula": "MgMoPoO6", "space_group": "P2_12_12", "property": "electric field gradients and quadrupole couplings", "method": {"name": "r²SCAN+rVV10", "program": "dft", "known_error": "In our tests on 74 crystals, 83 quadrupole couplings of various elements lay typically 10% from the measured ones, and within 25% four times in five, though small ones can be far off."}, "notes": ["The gradients are for atoms at rest. Vzz is the tensor's principal value of largest size. A coupling is the size of eQVzz/h, for the isotope's tabulated quadrupole moment Q (Stone, IAEA, INDC(NDS)-0833, 2021). A site's number counts its element's sites in the structure's order.", "Spin–orbit coupling is left out, which can move the gradients at and beside Po. In our tests it moved some heavy elements' by next to nothing, and Bi's in Bi₂Se₃ by over half.", "We haven't compared a gradient at Po with measurement, so the known error doesn't cover it.", "The remaining notes are on the crystal's structure and ground state.", "Nearly all the compounds of Po from which the hull is built are copies of like elements' compounds, so a missing competing phase is likelier than usual.", "In a wide-gap oxide of Ti, V, Nb, Ta, Mo or W, the gap in r²SCAN+rVV10 is typically 0 to 15% below the measured edge of absorption, by our tests."], "caution": "Some of these results are doubtful; see the notes after them.", "structure": {"cell": {"a": 5.075, "b": 5.342, "c": 8.668}, "sites": [["Mg", "2a", 0, 0, 0.0293], ["Mo", "2b", 0, 0.5, 0.6907], ["Po", "2b", 0, 0.5, 0.2623], ["O", "4c", 0.1459, 0.2865, 0.568], ["O", "4c", 0.2333, 0.6791, 0.1103], ["O", "4c", 0.2358, 0.1664, 0.2082]], "relaxed_in": "r²SCAN+rVV10", "starting_structure": "a guess, made by putting other elements into another crystal's structure, with its cell estimated from like compounds, by learned potentials and a fit to DFT's volumes"}, "values": {"sites": {"Mg": {"Vzz_1e21_V_per_m2": -1.11, "asymmetry": 0.9, "Vzz_axis": "at 36° to its shortest bond (to O)", "isotope": "25Mg", "quadrupole_coupling_size_MHz": 5.34, "highest_NQR_line_MHz": 1.43}, "Mo": {"Vzz_1e21_V_per_m2": -11.7, "asymmetry": 0.23, "isotope": "95Mo", "quadrupole_coupling_size_MHz": 6.24, "highest_NQR_line_MHz": 1.85}, "Po": {"Vzz_1e21_V_per_m2": 81.9, "asymmetry": 0.95}, "O1": {"Vzz_1e21_V_per_m2": 0.61, "asymmetry": 0.48, "isotope": "17O", "quadrupole_coupling_size_MHz": 0.375, "highest_NQR_line_MHz": 0.108}, "O2": {"Vzz_1e21_V_per_m2": 9.8, "asymmetry": 0.08, "isotope": "17O", "quadrupole_coupling_size_MHz": 6.07, "highest_NQR_line_MHz": 1.82}, "O3": {"Vzz_1e21_V_per_m2": 5.63, "asymmetry": 0.61, "isotope": "17O", "quadrupole_coupling_size_MHz": 3.48, "highest_NQR_line_MHz": 0.983}}}, "ground_state": {"method": "r²SCAN+rVV10", "program": "dft", "energy_above_hull_meV_per_atom": 36, "magnetic_order": "none"}, "notes_on_the_results": {"notes": ["Where the asymmetry is near 1, Vzz's sign and axis say little."]}, "run_times": {"this_property": ["r²SCAN+rVV10 single point with electric field gradients (18 atoms, 150 k-points): 66 s on 4 vCPUs (Intel Xeon)."]}}